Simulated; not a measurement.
{"formula": "Ba3W2O9", "space_group": "R-3m", "property": "elastic stiffness", "method": {"name": "r²SCAN, from the stresses under strains of about 1% with the atoms relaxed, at 0 K", "program": "dft", "known_error": "In our tests of r²SCAN on semiconductors and insulators without moments, the bulk modulus was typically 6% from the measured one (167 crystals), and the shear modulus 4%, mostly too high (57)."}, "notes": ["The constants are the independent ones, in Voigt's notation, with x along a and y in the plane of a and b.", "The first three moduli are a polycrystal's, as Hill's means of Reuss's and Voigt's bounds, and they give the sound speeds and the Debye temperature. The hydrostatic bulk modulus is a single crystal's, in the limit of zero pressure. The minimum conductivity is Cahill's estimate of what vibrations alone would carry in the same solid fully disordered, at high temperature, and isn't the crystal's.", "An elastically stable crystal can still have unstable vibrations.", "The values leave out spin–orbit coupling.", "The remaining notes are on the crystal's structure and ground state.", "In a wide-gap oxide of Ti, V, Nb, Ta, Mo or W, the gap in r²SCAN is typically 0 to 15% below the measured edge of absorption, by our tests."], "structure": {"cell": {"a": 5.742, "c": 20.9}, "sites": [["Ba", "3a", 0, 0, 0], ["Ba", "6c", 0, 0, 0.2122], ["W", "6c", 0, 0, 0.3944], ["O", "9e", 0.5, 0, 0], ["O", "18h", 0.1584, 0.8416, 0.5624]], "relaxed_in": "r²SCAN", "starting_structure": "a calculated one from the Open Quantum Materials Database"}, "values": {"bulk_modulus_GPa": 109, "shear_modulus_GPa": 60.8, "young_modulus_GPa": 154, "poisson_ratio": 0.27, "elastically_stable": true, "elastic_constants_GPa": {"C11": 222, "C12": 72.8, "C13": 60.0, "C33": 167, "C44": 50.7, "C14": -13.4}, "density_g_per_cm3": 7.71, "hydrostatic_bulk_modulus_GPa": 108, "bulk_modulus_bounds_GPa": [108, 111], "shear_modulus_bounds_GPa": [58.5, 63.1], "universal_anisotropy_index": 0.41, "bulk_over_shear_modulus": 1.8, "young_moduli_along_x_y_z_GPa": [182, 182, 142], "linear_compressibilities_along_x_y_z_per_TPa": [2.54, 2.54, 4.17], "longitudinal_sound_speed_km_per_s": 4.97, "transverse_sound_speed_km_per_s": 2.81, "mean_sound_speed_km_per_s": 3.12, "debye_temperature_K": 384, "minimum_lattice_thermal_conductivity_W_per_m_K": 1.0}, "ground_state": {"method": "r²SCAN", "program": "dft", "energy_above_hull_meV_per_atom": 0, "magnetic_order": "none"}, "run_times": {"this_property": ["r²SCAN relaxation in a fixed cell for the elastic constants, 4 runs (14 atoms, 108 k-points, 5 steps): 11 to 13 s each on 16 vCPUs (AMD EPYC), summing to 47 s.", "r²SCAN relaxation in a fixed cell for the elastic constants (14 atoms, 108 k-points, 3 steps): 8 s on 4 vCPUs (AMD EPYC).", "Together these used 13 vCPU-minutes."]}}